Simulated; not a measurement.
{"formula": "BaPt5Au7", "space_group": "Imm2", "property": "electric field gradients and quadrupole couplings", "method": {"name": "r²SCAN", "program": "dft", "known_error": "These runs use's own PAW data, which differ from the ground state's."}, "notes": ["The gradients are for atoms at rest. Vzz is the tensor's principal value of largest size. A coupling is the size of eQVzz/h, for the isotope's tabulated quadrupole moment Q (Stone, IAEA, INDC(NDS)-0833, 2021). A site's number counts its element's sites in the structure's order.", "Spin–orbit coupling is left out, which can move the gradients at and beside Pt and Au. In our tests it moved some heavy elements' by next to nothing, and Bi's in Bi₂Se₃ by over half."], "caution": "Some of these results are doubtful; see the notes after them.", "structure": {"cell": {"a": 5.507, "b": 9.374, "c": 9.397}, "sites": [["Ba", "2a", 0, 0, 0], ["Pt", "2b", 0, 0.5, 0.2566], ["Pt", "8e", 0.2504, 0.2477, 0.7519], ["Au", "2a", 0, 0, 0.3443], ["Au", "2a", 0, 0, 0.6613], ["Au", "2b", 0, 0.5, 0.727], ["Au", "4d", 0, 0.2786, 0.5013], ["Au", "4d", 0, 0.3461, -0.0009]], "relaxed_in": "r²SCAN", "starting_structure": "a calculated one from the Alexandria database"}, "values": {"sites": {"Ba": {"Vzz_1e21_V_per_m2": 1.98, "asymmetry": 0.07, "isotope": "137Ba", "quadrupole_coupling_size_MHz": 11.3, "highest_NQR_line_MHz": 5.66}, "Pt1": {"Vzz_1e21_V_per_m2": -10.9, "asymmetry": 0.83}, "Pt2": {"Vzz_1e21_V_per_m2": -13.1, "asymmetry": 0.99}, "Au1": {"Vzz_1e21_V_per_m2": 16.3, "asymmetry": 0.85, "Vzz_axis": "along c (towards a neighbouring Au)", "isotope": "197Au", "quadrupole_coupling_size_MHz": 215, "highest_NQR_line_MHz": 120}, "Au2": {"Vzz_1e21_V_per_m2": 17.8, "asymmetry": 0.35, "Vzz_axis": "along c (towards a neighbouring Au)", "isotope": "197Au", "quadrupole_coupling_size_MHz": 235, "highest_NQR_line_MHz": 120}, "Au3": {"Vzz_1e21_V_per_m2": -23.7, "asymmetry": 0.07, "Vzz_axis": "along b", "isotope": "197Au", "quadrupole_coupling_size_MHz": 314, "highest_NQR_line_MHz": 157}, "Au4": {"Vzz_1e21_V_per_m2": -23.6, "asymmetry": 0.25, "Vzz_axis": "along c", "isotope": "197Au", "quadrupole_coupling_size_MHz": 313, "highest_NQR_line_MHz": 158}, "Au5": {"Vzz_1e21_V_per_m2": -17.2, "asymmetry": 0.55, "Vzz_axis": "at 21° to its shortest bond (to Pt)", "isotope": "197Au", "quadrupole_coupling_size_MHz": 228, "highest_NQR_line_MHz": 120}}}, "ground_state": {"method": "r²SCAN", "program": "dft", "energy_above_hull_meV_per_atom": 30, "magnetic_order": "none"}, "notes_on_the_results": {"notes": ["By Löwdin's projections in the DFT code, Au2's d orbitals hold 9.73 electrons, and dxy + dx²−y² − (dxz + dyz)/2 − dz² is −0.05, with z along the axis of Vzz; Au3's d orbitals hold 9.70 electrons, and dxy + dx²−y² − (dxz + dyz)/2 − dz² is +0.06, with z along the axis of Vzz; Au4's d orbitals hold 9.70 electrons, and dxy + dx²−y² − (dxz + dyz)/2 − dz² is +0.07, with z along the axis of Vzz. These counts move charge from anions to cations, so they compare only between sites with like neighbours, and to about 0.03 electron. A positive imbalance makes Vzz more positive, but uneven p orbitals, which aren't counted, often outweigh it.", "The gradient at Pt1 and Pt2 is what is left of large parts that cancel.", "The gradient at Au1, Au2, Au3, Au4 and Au5 is less sure than the known error says. Those of linear gold(I) were 11 to 38% too small, and those of square-planar gold(III) up to 1.9 mm/s off, most of all where the measured one is near zero.", "At Ba, Pt1 and Pt2, a coarser mesh of k-points may change the gradient by up to a quarter, or by 0.04 × 10²¹ V/m² where it is small.", "We haven't compared a gradient at Pt1 and Pt2 with measurement, so the known error doesn't cover it.", "Where the asymmetry is near 1, Vzz's sign and axis say little."]}, "run_times": {"this_property": ["r²SCAN single point with electric field gradients (13 atoms, 768 k-points): 2.2 min on 4 vCPUs (Intel Xeon).", "r²SCAN single point with electric field gradients on a coarser k-mesh as a check (13 atoms, 360 k-points): 23 s on 4 vCPUs (AMD EPYC).", "r²SCAN single point (13 atoms, 360 k-points): 22 s on 16 vCPUs (AMD EPYC).", "Together these used 16 vCPU-minutes."]}}